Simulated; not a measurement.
{"formula": "Ca4Ag3In", "space_group": "Pmm2", "property": "plasma frequency and Fermi velocity", "method": {"name": "r²SCAN", "program": "The DFT code and BoltzTraP2 26.3.1", "known_error": "In our tests on 28 metals, its plasma frequencies missed the measured ones by 13% in the median and were mostly too high, most of all in the magnets Fe and FeSn, at 1.7 and 2.6 times the measured."}, "notes": ["BoltzTraP2 interpolated the bands from 1080 irreducible k-points. The sums over the Fermi surface are at 300 K, without spin–orbit coupling. The plasma frequency is Drude's, unscreened. All electrons are taken to have one mean free path λ, which isn't calculated. Correlations that make electrons heavier are left out."], "caution": "The crystal's structure or ground state is in some doubt; see the notes after the results.", "values": {"plasma_frequency_eV": 3.63, "rms_fermi_velocity_1e5_m_per_s": 4.56, "resistivity_times_mean_free_path_1e-16_ohm_m2": 19.0, "lowest_plasma_frequency_eV": 2.96, "highest_plasma_frequency_eV": 4.15, "resistivity_times_mean_free_path_along_best_axis_1e-16_ohm_m2": 14.7, "resistivity_times_mean_free_path_along_worst_axis_1e-16_ohm_m2": 28.5}, "structure": {"cell": {"a": 4.058, "b": 4.768, "c": 11.445}, "sites": [["Ca", "1a", 0, 0, 0], ["Ca", "1b", 0, 0.5, 0.2974], ["Ca", "1c", 0.5, 0, 0.5058], ["Ca", "1d", 0.5, 0.5, 0.7839], ["Ag", "1a", 0, 0, 0.7158], ["Ag", "1b", 0, 0.5, 0.5753], ["Ag", "1c", 0.5, 0, 0.2196], ["In", "1d", 0.5, 0.5, 0.0739]], "relaxed_in": "r²SCAN", "starting_structure": "a calculated one from the Alexandria database"}, "ground_state": {"method": "r²SCAN", "program": "dft", "energy_above_hull_meV_per_atom": 28, "magnetic_order": "none"}, "notes_on_the_results": {"notes": ["The plasma frequency is 4.15 eV along b, 3.66 along a and 2.96 along c, with a root mean square of 3.63. On their own k-mesh, these sums have 0.67 states per eV and atom at the Fermi level.", "The resistivity times λ is 14.7 × 10⁻¹⁶ Ω m² along b, 18.3 along a and 28.5 along c, with a harmonic mean of 19.0.", "The remaining notes are on the crystal's structure and ground state.", "Another structure of this formula, one from Alexandria in space group R-3m, lies 10 meV per atom below the crystal."]}, "run_times": {"this_property": ["r²SCAN single point with band energies (8 atoms, 210 k-points, bands at 72 k-points): 26 s on 4 vCPUs (AMD EPYC).", "r²SCAN single point with band energies, 6 runs (8 atoms, 210 k-points): from 10 s (bands at 177 k-points) to 34 s (bands at 1,080 k-points) on 16 vCPUs, summing to 2.0 min.", "BoltzTraP2, band interpolation and Boltzmann transport, 4 runs (8 atoms): from 6 s (7 bands, 72 irreducible k-points) to 10 s (8 bands, 1,080 irreducible k-points) on 4 vCPUs (Intel Xeon), summing to 28 s.", "Together these used 36 vCPU-minutes."]}}